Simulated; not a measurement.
{"formula": "NiPt6Au", "space_group": "P4/mmm", "property": "electric field gradients and quadrupole couplings", "method": {"name": "r²SCAN", "program": "our DFT code", "known_error": "These runs use our DFT code's usual PAW data, as the ground state did."}, "notes": ["The gradients are for atoms at rest. Vzz is the tensor's principal value of largest size. A coupling is the size of eQVzz/h, for the isotope's tabulated quadrupole moment Q (Stone, IAEA, INDC(NDS)-0833, 2021). A site's number counts its element's sites in the structure's order.", "Spin–orbit coupling is left out, which can move the gradients at and beside Pt and Au. In our tests it moved some heavy elements' by next to nothing, and Bi's in Bi₂Se₃ by over half.", "The gradients are those of the magnetic state, whose order, uneven filling of the orbitals or slight distortion can give a site a gradient or an asymmetry that the structure's symmetry forbids. Where it makes a site's atoms differ, the largest is given. An NQR line leaves out the hyperfine field of that order, which would split it.", "The remaining notes are on the crystal's structure and ground state.", "r²SCAN can give a metal moments that are too large, or that the real one lacks, and can choose the wrong order."], "caution": "Some of these results are doubtful; see the notes after them.", "structure": {"cell": {"a": 3.92, "c": 7.838}, "sites": [["Ni", "1a", 0, 0, 0], ["Pt", "1c", 0.5, 0.5, 0], ["Pt", "1d", 0.5, 0.5, 0.5], ["Pt", "4i", 0, 0.5, 0.2372], ["Au", "1b", 0, 0, 0.5]], "relaxed_in": "r²SCAN", "starting_structure": "a calculated one from the Alexandria database"}, "values": {"sites": {"Ni": {"Vzz_1e21_V_per_m2": 8.03, "asymmetry": 0.0, "isotope": "61Ni", "quadrupole_coupling_size_MHz": 31.5, "highest_NQR_line_MHz": 15.7}, "Pt1": {"Vzz_1e21_V_per_m2": -1.94, "asymmetry": 0.0}, "Pt2": {"Vzz_1e21_V_per_m2": 5.27, "asymmetry": 0.0}, "Pt3": {"Vzz_1e21_V_per_m2": 1.21, "asymmetry": 0.85}, "Au": {"Vzz_1e21_V_per_m2": 2.24, "asymmetry": 0.0, "Vzz_axis": "along c", "isotope": "197Au", "quadrupole_coupling_size_MHz": 29.6, "highest_NQR_line_MHz": 14.8}}}, "ground_state": {"method": "r²SCAN", "program": "our DFT code", "energy_above_hull_meV_per_atom": 35, "magnetic_order": "antiferromagnetic"}, "notes_on_the_results": {"notes": ["By Löwdin's projections in our DFT code, Au's d orbitals hold 9.67 electrons, and dxy + dx²−y² − (dxz + dyz)/2 − dz² is −0.01, with z along the axis of Vzz. These counts move charge from anions to cations, so they compare only between sites with like neighbours, and to about 0.03 electron. A positive imbalance makes Vzz more positive, but uneven p orbitals, which aren't counted, often outweigh it.", "The gradient at Pt1, Pt2 and Pt3 is what is left of large parts that cancel.", "The gradient at Au is less sure than the known error says. Those of linear gold(I) were 11 to 38% too small, and those of square-planar gold(III) up to 1.9 mm/s off, most of all where the measured one is near zero.", "The gradient at Ni is less sure than the known error says. In our repeats of gradients over 0.3 × 10²¹ V/m² that passed our other checks, our DFT code's and VASP's sizes differed by over a quarter at 17 of 48 sites of Ni, against 4% of the sites of most other elements.", "At Ni, Pt1, Pt2 and Pt3, a coarser mesh of k-points may change the gradient by up to a quarter, or by 0.04 × 10²¹ V/m² where it is small.", "We haven't compared a gradient at Pt1, Pt2 and Pt3 with measurement, so the known error doesn't cover it.", "Where the asymmetry is near 1, Vzz's sign and axis say little."]}, "run_times": {"this_property": ["Our DFT code, r²SCAN single point with electric field gradients (16 atoms, 800 k-points, spin-polarised): 2.7 min on 16 vCPUs (Intel Xeon).", "Our DFT code, r²SCAN single point with electric field gradients on a coarser k-mesh as a check (16 atoms, 392 k-points, spin-polarised): 1.9 min on 4 vCPUs (Intel Xeon).", "Our DFT code, r²SCAN single point (16 atoms, 400 k-points, spin-polarised): 62 s on 16 vCPUs (AMD EPYC).", "Together these used 67 vCPU-minutes."]}}